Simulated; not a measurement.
{"formula": "Cu3MnSe2S2", "space_group": "C2", "property": "lattice thermal conductivity", "of": {"temperature_K": 600}, "method": {"name": "the phonons' Boltzmann equation with three-phonon, four-phonon and isotope scattering but none by electrons or spins, and wave-like tunnelling between branches, on forces from r²SCAN", "program": "The DFT code, phono3py 4.13 and FourPhonon 1.3, with our own scripts for the force constants", "known_error": "In our tests near 300 K, some in PBEsol, crystals that were too anharmonic for this method or had imaginary modes came out at 0.3 to 4 times the measured value."}, "notes": ["Se and S are ordered here on sites with like surroundings, over which a real sample may mix them at random. The conductivity is the ordered model's. Scattering by disorder is left out, so the disordered alloy's may be several times lower, above all where it mixes unlike masses.", "An element's sites are numbered in the order in which the structure lists them.", "The supercells' electrons are smeared by 0.2 eV, which weakens any anomaly that comes from the Fermi surface.", "Wavevectors q are in the reciprocal axes of the conventional cell.", "The remaining notes are on the crystal's structure and ground state.", "Without a U, r²SCAN can turn an insulating sulfide or selenide with moments into a metal, as r²SCAN did GaV₄S₈ in our tests, though most such metals had no gap in HSE06 either.", "r²SCAN can give a metal moments that are too large, or that the real one lacks, and can choose the wrong order."], "caution": "Some of these results are doubtful; see the notes after them.", "values": {"conductivity_W_per_m_K": null}, "structure": {"cell": {"a": 11.989, "b": 5.371, "c": 5.378, "beta": 116.59}, "sites": [["Cu", "2a", 0, 0, 0], ["Cu", "4c", 0.25, 0.4761, 0.2721], ["Mn", "2b", 0, 0.455, 0.5], ["Se", "4c", 0.1256, 0.727, 0.8768], ["S", "4c", 0.1262, 0.2247, 0.3748]], "relaxed_in": "r²SCAN", "starting_structure": "a calculated one from the Open Quantum Materials Database"}, "ground_state": {"method": "r²SCAN", "program": "dft", "energy_above_hull_meV_per_atom": 40, "magnetic_order": "ferrimagnetic"}, "notes_on_the_results": {"notes": ["The conductivity isn't settled, since in displacements as large as thermal motion's at 600 K the cubic forces are 40.5% of the harmonic ones, and we trust force constants of the lattice at rest only up to 30%. The fitted force constants give no imaginary phonon.", "Its phonons' widths are on average 8.4% of their frequencies, where we trust this perturbation theory only up to 8%. Without four-phonon scattering, whose calculated rates are unsure once they are so high, the mean width would be 3.0%. The solution itself came to 1.62 W/(m K), as a mean over directions. That and the figures below may be far off, and count as no values. In our tests, crystals that were too anharmonic mostly came out at 0.4 to 0.9 times their measured conductivities, but CuI at 4 times. The force constants were fitted to the forces in 178 randomly displaced supercells, without the long-range forces of Born charges, which need a gap.", "By direction, the solution came to 1.73 W/(m K) along a, 1.54 along b and 1.62 along c.", "The forces are those of the ferrimagnetic state that was calculated, at 0 K. Heat that the spins carry is left out, and so is their scattering of phonons. That scattering would lower the lattice's part, above all where the spins are disordered. In r²SCAN the crystal has no gap, or one of under 0.1 eV. Heat that electrons carry, which is most of a good metal's, is left out, and so is their scattering of phonons. In our test, InAs, InSb and black phosphorus, whose calculated gaps are under 0.1 eV, came within 13% of their measured conductivities. Cu, TiC and θ-TaN came within 15% of the lattice's part in published calculations that have that scattering, but W was 4 times as high. Al was about 2 to 3.5 times as high as published even without it. TiN, HfN, TaC and NbC, which were checked for their high values, were 4 to 9 times as high as published lattice parts.", "The heat capacity is 2.10 MJ/(m³ K). In displacements as large as classical thermal motion's, the cubic forces are 41% of the harmonic ones. The strongest bonds set that figure, which says little of a loosely held atom. Over all the modes, most of which carry little heat, the phonons' widths are on average 8.4% of their frequencies, and would be 3.0% without four-phonon scattering. Four-phonon collisions make 38% of the scattering of those that carry the heat.", "Half of the heat is carried by phonons below 33 cm⁻¹, and nine tenths below 83, in a spectrum that reaches 344 and whose widest gap runs from 207 to 243. Half is carried by free paths of over 24 nm, in modes that hold 0.60% of the heat capacity. Half is carried by phonons that are faster than 2.0 km/s, and half by those that live longer than 11 ps. These medians follow whichever modes still carry the heat, so more scattering can raise them.", "By frequency, in steps of 20 cm⁻¹ from zero, the shares of the heat are 18, 48, 20, 4, 3 and 4%, with 4% above 120. By branch, counted from the lowest at each wavevector, the first 6 carry 29, 28, 29, 1, 1 and 1%, and the other 18 together 11%.", "These are the 8 modes with the largest shares of the heat on this mesh of 1,210 wavevectors, each with its number of equivalent wavevectors, its frequency, speed and lifetime, and their joint share: branch 3 at q = (0, 0, 1/11), ×2, 27 cm⁻¹, 4.2 km/s, 34 ps, 3.4%; branch 3 at q = (1/5, 0, 0), ×2, 25 cm⁻¹, 4.0 km/s, 38 ps, 3.3%; branch 3 at q = (0, 1/11, 0), ×2, 23 cm⁻¹, 4.0 km/s, 36 ps, 3.1%; branch 3 at q = (1/5, 0, −1/11), ×2, 28 cm⁻¹, 4.2 km/s, 30 ps, 3.0%; branch 3 at q = (0, 1/11, 1/11), ×4, 37 cm⁻¹, 4.2 km/s, 16 ps, 2.7%; branch 3 at q = (1/5, 1/11, 0), ×4, 36 cm⁻¹, 4.1 km/s, 17 ps, 2.7%; branch 3 at q = (1/5, 1/11, −1/11), ×4, 38 cm⁻¹, 4.2 km/s, 14 ps, 2.4%; branch 1 at q = (0, 0, 1/11), ×2, 10 cm⁻¹, 2.3 km/s, 49 ps, 1.5%. The modes nearest Γ also stand for the longer waves that the mesh misses, so their shares, and those of the lowest frequencies, depend on the mesh. The four-phonon rates are sampled at random, so the lifetime and share of a mode that is scattered mostly that way can be far off.", "It would be 67% higher without four-phonon scattering, the same with one isotope of each element, and the same by relaxation times. Tunnelling between modes gives 11% of it, or 0.18 W/(m K), which is left out of the shares of the heat above. Our own correction for the longest sound waves, which phono3py's mesh samples poorly, gives 13% of the conductivity. In grains of 100 nm, whose walls scatter every phonon, it is 1.21 W/(m K), or 75% as much. That includes 0.18 W/(m K) of tunnelling, which was calculated again with the walls' scattering added to the modes' widths. Of the heat in those grains, tunnelling aside, half is carried below 38 cm⁻¹ and nine tenths below 101, and the lowest three branches carry 81%. With tunnelling, the conductivity within such a grain is 1.29 W/(m K) along a, 1.17 along b and 1.21 along c. Tunnelling isn't calculated again for the mean values without four-phonon scattering and with one isotope of each element, but is held at 0.18 W/(m K).", "By the fitted force constants, the lowest optical mode at Γ is 70 cm⁻¹, with 58% of its kinetic energy on Cu (39% on Cu2 and 20% on Cu1) and 32% on Se; and the lowest mode of the waves that double the cell, at q = (1/2, 1/2, 0), is 44 cm⁻¹, with 52% of its kinetic energy on Cu (28% on Cu2 and 24% on Cu1) and 36% on Se. A mode can be low because its atoms are heavy, so these shares needn't show which atom is held most loosely.", "At 600 K its phonons are strongly damped. Heat then also shifts their frequencies, which is left out, and can change the value by a third or more.", "A separate calculation of its harmonic spectrum, by frozen waves, found no imaginary mode at its own wavevectors."]}, "run_times": {"this_property": ["Drawing of randomly displaced supercells: 2 s on 4 vCPUs (AMD EPYC).", "r²SCAN single point, 182 runs (spin-polarised): from 15 s (24 atoms, 32 k-points) to 2.4 min (40 atoms, 32 k-points) on 16 vCPUs, summing to 2.6 h.", "phono3py and FourPhonon, phonon Boltzmann transport with three-phonon scattering and randomly sampled four-phonon processes, after a fit of force constants to given forces (8 atoms, 1,210 three-phonon q-points): 7.5 min on 16 vCPUs (AMD EPYC).", "Together these used 44 vCPU-hours."]}}